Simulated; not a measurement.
{"formula": "CsAu2F7", "space_group": "C2/c", "property": "point defect", "of": {"defect": "Au vacancy"}, "method": {"name": "r²SCAN supercell at one k-point, searched from several starting structures in PBEsol, corrected for its size, and set against HSE06's band edges", "program": "VASP 6.6.1, with our DFT code for the band edges and the permittivity, and pydefect 0.10.1 for the correction"}, "notes": ["Charges from +3 to −3 were calculated, in a supercell of 80 atoms whose images lie 11.5 Å apart. There, at one mean-value k-point, away from Γ, VASP relaxed 46 defect structures with PBEsol, and then, with r²SCAN, the best at each charge that the defect held. A relaxation stops, often at its first step in the second functional, once it is predicted to gain under 4 meV more in the first or 8 meV in the second, and that gain is counted. One that runs out of steps may have up to 50 meV left. The size correction (after Kumagai and Oba) uses a static permittivity of 4.0 to 5.3 by axis.", "The band edges are HSE06's, by our DFT code, 4.0 eV apart. Aligned by the mean electrostatic potential, HSE06's valence-band top lies 1.06 eV below r²SCAN's, and its conduction-band bottom 0.64 eV above r²SCAN's, whose gap is 2.30 eV with the supercell's settings. These values leave out spin–orbit coupling, which narrows the ground state's gap by 0.13 eV. Unless it is said below, a deep level stays put while those edges move, so its depth changes by that edge's shift.", "Only the nearest neighbours are listed, so longer bonds may be left out.", "The remaining notes are on the crystal's structure and ground state.", "In our tests on compounds of Rh, Ir, Pd, Pt or Au with oxygen or a halogen, the gap in r²SCAN was typically 30 to 50% narrower than HSE06's, which may itself be too wide.", "With spin–orbit coupling a gap in r²SCAN is usually too narrow, so it needn't be nearer the real one than the gap without."], "caution": "Some of these results are doubtful; see the notes after them.", "structure": {"cell": {"a": 11.452, "b": 10.803, "c": 7.464, "beta": 125.14}, "sites": [["Cs", "4e", 0, 0.193, 0.25], ["Au", "8f", 0.1868, 0.3999, 0.8533], ["F", "4e", 0, 0.6805, 0.25], ["F", "8f", 0.1322, 0.0333, 0.0486], ["F", "8f", 0.1421, 0.453, 0.4478], ["F", "8f", 0.2328, 0.2509, 0.7628]], "relaxed_in": "r²SCAN", "starting_structure": "a calculated one from the Materials Project"}, "values": {"stable_charges": null, "transition_levels": null, "formation_energy_with_fermi_level_at_valence_band_top_eV": null, "formation_energy_with_fermi_level_in_mid_gap_eV": null}, "ground_state": {"method": "r²SCAN", "program": "our DFT code", "energy_above_hull_meV_per_atom": 0, "magnetic_order": "none"}, "notes_on_the_results": {"notes": ["The defect's levels aren't settled, since at a charge of +3, +2, +1, 0, −2 and −3 a run didn't finish or didn't settle, and at a charge of −1 the whole cell rearranged. Started from the same rearrangement, the perfect supercell gains nothing that matters in PBEsol, so the rearrangement is the defect's own, and reaches too far for this cell.", "The study goes on without counting those runs of the defect, so none of the numbers below is settled. That leaves no calculated state at a charge of +3, +2, −2 and −3, though one there may be stable. It may lie far lower, so any formation energy below may be far too high, and any charge beyond those that were calculated is a guess. As the Fermi level rises through the gap, the defect's charge goes from 0 to −1. (0/−1) lies 1.90 eV above the valence-band top and 2.11 eV below the conduction-band bottom: its hole traps itself on a single Au (one with 4 F neighbours). That comes from the closed shell's own orbital, counted from the band edge, which avoids the self-interaction that spreads such a carrier. This level moves with that edge, so HSE06's shift is no part of its depth.", "At a charge of −1, one F atom nearby moves 1.8 Å away from the site, and then has 1 Au at 1.94 Å, while 3 other F atoms move 1.0 to 1.6 Å, and two F have formed a bond of 1.49 Å. At a charge of 0 the defect has the trapped hole. 51% of its orbital is on one Au, with 42% in all on three F nearby. The Au's 4 bonds to F, of 1.94 Å, shorten by between 0.02 and 0.07 Å.", "Formation energy, not settled: 2.81 eV with the Fermi level in mid-gap (2.92 eV at the valence-band top and 0.81 eV at the conduction-band bottom), under the conditions of growth that favour the defect most, with a chemical potential, counted from the element at 0 K, of −1.38 eV for Au, in equilibrium with F₂ gas at 1000 K and 1 bar and solid CsAuF₄ from the Materials Project. Under the conditions that favour it least, it costs 1.26 eV more.", "At a charge of 0 the defect can capture an electron from the conduction-band bottom, which frees 2.11 eV. Its luminescence isn't settled, since its levels aren't, so these numbers are only for information. The atoms then move, by 6.8 amu^½ Å in mass-weighted distance, and give 0.91 eV to phonons, so the emission peaks at 1.20 eV. Of that relaxation, 0.35 eV is the correction for the cell's size, mostly for the ions' polarisation beyond it. The motion and its forces are only those within the cell. By the forces that set off that motion, the phonons' mean energy is 45 meV, and so the Huang–Rhys factor is 20. That makes the band 0.48 eV wide at half its height in the cold, and 0.57 eV at 300 K. The two states' parabolas cross 0.40 eV up, which is the classical barrier to capture without light. Any error in HSE06's gap passes into these energies.", "At a charge of +3, +2, +1, 0, −1, −2 and −3 at least one starting structure didn't settle, or rearranged the whole cell, and is left out. At a charge of −1 or above, the vacancy's holes can bond the anions around it in many ways. So further starting structures brought those anions together, or moved one towards the empty site. The most promising new structures, if any, were also relaxed in r²SCAN, and count where it finds them clearly lower. A still lower one isn't ruled out. At a charge of +1, r²SCAN's own state would be stable. It is left out, since this method can't put a further hole's energy on the same footing as the trapped first one's, so the defect may well turn positive.", "These further numbers aren't settled. A state at a charge of +1 isn't counted, since this method can't put a further, loosely held hole on the same footing as the trapped first one. Another state at a charge of −1 isn't counted, since the whole cell rearranged. If they are counted, then by r²SCAN's own states, at +1, 0 and −1, without the trapped one, (+1/0) lies 1.02 eV above the valence-band top, and the uncounted state at a charge of −1 misses being stable by 0.15 eV."], "on_the_method": {"known_error": "This sort of defect wasn't checked systematically, but donors' levels deeper than 0.1 eV were 0.4 eV from measured ones on average, and anion vacancies' 0.6 eV; formation energies were 0.5 eV off for Schottky and Frenkel pairs, nearly all in halides, and a like calculation of neutral oxygen vacancies was 0.8 eV off."}}, "run_times": {"this_property": ["Our DFT code, r²SCAN single point (20 atoms, 3×3×3 k-mesh): 12 s on 4 vCPUs (Intel Xeon).", "Our DFT code, HSE06 single point with band energies (20 atoms, 3×3×3 k-mesh, bands at 6 k-points): 2.6 min on 16 vCPUs (AMD EPYC).", "Our DFT code, r²SCAN single point with band energies (20 atoms, 48 k-points, bands at 4 k-points): 27 s on 4 vCPUs (Intel Xeon).", "Our DFT code, r²SCAN DFPT Γ-point phonons, permittivity and Born charges with their ground state (20 atoms, 45 k-points, further k-points of its own for the field's response): 76 s on 16 vCPUs (AMD EPYC).", "pydefect, finite-size charge corrections, 35 runs: 2 to 4 s each on 4 vCPUs, summing to 85 s.", "Its runs, timed or not, include those on the perfect crystal, and any on an element, but not those behind its hull of competing phases."]}}